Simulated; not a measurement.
{"formula": "Sr6TeSe3S2", "space_group": "C2/m", "property": "lattice thermal conductivity", "of": {"temperature_K": 600}, "method": {"name": "the phonons' Boltzmann equation with three-phonon, four-phonon and isotope scattering, and wave-like tunnelling between branches, on forces from r²SCAN+rVV10", "program": "The DFT code, phono3py 4.13 and FourPhonon 1.3, with our own scripts for the force constants", "known_error": "In our test of r²SCAN near 300 K on 44 crystals that are bonded in three dimensions, it lay typically 13% above single crystals' measured values and 50% above polycrystals', and one in ten was off by a factor of 2."}, "notes": ["Te and Se are ordered here on sites with like surroundings, over which a real sample may mix them at random. The conductivity is the ordered model's. Scattering by disorder is left out, so the disordered alloy's may be several times lower, above all where it mixes unlike masses.", "The conductivity is a mean over directions, for the perfect lattice as it is at 0 K, whether or not that survives to this temperature.", "The force constants were fitted to the forces in 118 randomly displaced supercells, with Born charges found by perturbation theory with r²SCAN.", "The strongest bonds set the cubic forces' share, which says little of a loosely held atom.", "The carriers' medians are weighted by the heat that each mode carries, and that of the free path needn't be the product of the other two. These medians follow whichever modes still carry the heat, so more scattering can raise them.", "Branches are counted from the lowest at each wavevector.", "The phonons' mesh has 630 wavevectors, and a listed mode's share of the heat is that of all its equivalent wavevectors together. The modes nearest Γ also stand for the longer waves that the mesh misses, so their shares, and those of the lowest frequencies, depend on the mesh.", "Tunnelling between branches is in the conductivity, and is left out of the shares of the heat and of the medians.", "An element's sites are numbered in the order in which the structure lists them.", "Wavevectors q are in the reciprocal axes of the conventional cell.", "The values leave out spin–orbit coupling.", "The remaining notes are on the crystal's structure and ground state.", "The gap in r²SCAN+rVV10 is typically 20 to 30% too narrow, by our tests.", "With spin–orbit coupling a gap in r²SCAN+rVV10 is usually too narrow, so it needn't be nearer the real one than the gap without."], "values": {"conductivity_W_per_m_K": 2.5, "conductivity_by_axis_W_per_m_K": {"a": 2.3, "b": 2.7, "c": 2.3}, "principal_conductivities_W_per_m_K": [2.3, 2.4, 2.7], "isotopically_pure_conductivity_W_per_m_K": 2.5, "conductivity_in_100_nm_grains_W_per_m_K": 1.8, "conductivity_by_axis_within_one_100_nm_grain_W_per_m_K": {"a": 1.6, "b": 2.0, "c": 1.8}, "frequency_below_which_heat_is_carried_in_100_nm_grains_cm-1": {"50%": 58, "90%": 110}, "percent_of_heat_by_the_lowest_three_branches_in_100_nm_grains": 60, "lattice_thermal_diffusivity_mm2_per_s": 1.8, "isochoric_heat_capacity_MJ_per_m3_K": 1.35, "heat_carriers": {"median_free_path_nm": 19, "median_speed_km_per_s": 2.2, "median_lifetime_ps": 8.4, "percent_of_heat_capacity_that_carries_half_the_heat": 1.7}, "frequency_below_which_heat_is_carried_cm-1": {"50%": 48, "90%": 101}, "percent_of_heat_by_frequency_cm-1": {"0 to 20": 18, "20 to 40": 23, "40 to 60": 23, "60 to 80": 19, "80 to 100": 6, "100 to 120": 6, "over 120": 5}, "percent_of_heat_by_branch": {"1": 36, "2": 18, "3": 15, "4": 6, "5": 5, "6": 2, "7 to 36": 18}, "modes_that_carry_the_most_heat": [{"branch": 1, "at": "q = (0, 1/15, 0)", "equivalent_wavevectors": 2, "frequency_cm-1": 11, "speed_km_per_s": 2.2, "lifetime_ps": 280, "percent_of_heat": 3.7}, {"branch": 1, "at": "q = (0, 1/15, 1/7)", "equivalent_wavevectors": 4, "frequency_cm-1": 17, "speed_km_per_s": 2.2, "lifetime_ps": 130, "percent_of_heat": 3.2}, {"branch": 2, "at": "q = (1/3, 0, 0)", "equivalent_wavevectors": 2, "frequency_cm-1": 13, "speed_km_per_s": 2.2, "lifetime_ps": 190, "percent_of_heat": 3.0}, {"branch": 1, "at": "q = (1/3, 0, 0)", "equivalent_wavevectors": 2, "frequency_cm-1": 13, "speed_km_per_s": 2.2, "lifetime_ps": 190, "percent_of_heat": 3.0}, {"branch": 1, "at": "q = (1/3, 1/15, −1/7)", "equivalent_wavevectors": 4, "frequency_cm-1": 20, "speed_km_per_s": 2.2, "lifetime_ps": 100, "percent_of_heat": 2.5}, {"branch": 1, "at": "q = (1/3, 1/15, 1/7)", "equivalent_wavevectors": 4, "frequency_cm-1": 23, "speed_km_per_s": 2.2, "lifetime_ps": 78, "percent_of_heat": 1.7}, {"branch": 2, "at": "q = (0, 1/15, 1/7)", "equivalent_wavevectors": 4, "frequency_cm-1": 17, "speed_km_per_s": 2.5, "lifetime_ps": 38, "percent_of_heat": 1.2}, {"branch": 3, "at": "q = (1/3, 0, −1/7)", "equivalent_wavevectors": 2, "frequency_cm-1": 30, "speed_km_per_s": 4.2, "lifetime_ps": 22, "percent_of_heat": 1.2}], "heat_capacity_weighted_anharmonic_linewidth_percent_of_frequency": 3.2, "that_linewidth_without_four_phonon_scattering_percent": 1.9, "cubic_forces_at_classical_thermal_displacements_percent_of_harmonic": 26, "four_phonon_percent_of_heat_carrying_phonons_scattering": 14, "tunnelling_percent_of_conductivity": 11}, "structure": {"cell": {"a": 19.232, "b": 4.412, "c": 8.846, "beta": 103.22}, "sites": [["Sr", "4i", 0.1696, 0, 0.5786], ["Sr", "4i", 0.1718, 0, 0.0929], ["Sr", "4i", 0.4969, 0, 0.736], ["Te", "2a", 0, 0, 0], ["Se", "2c", 0, 0, 0.5], ["Se", "4i", 0.3346, 0, 0.1693], ["S", "4i", 0.3317, 0, 0.663]], "relaxed_in": "r²SCAN+rVV10", "starting_structure": "a calculated one from the Alexandria database"}, "ground_state": {"method": "r²SCAN+rVV10", "program": "dft", "energy_above_hull_meV_per_atom": 30, "magnetic_order": "none"}, "notes_on_the_results": {"notes": ["The direction of the lowest principal value lies 38° from c.", "The conductivity would be 19% higher without four-phonon scattering, and unchanged in the relaxation-time approximation.", "Our own correction for the longest sound waves, which phono3py's mesh samples poorly, gives 9% of the conductivity.", "The grains' walls are taken to scatter every phonon. The conductivity in grains includes 0.28 W/(m K) of tunnelling, which was calculated again with the walls' scattering added to the modes' widths. The values by axis within one grain include tunnelling.", "Tunnelling isn't calculated again for the mean values without four-phonon scattering and with one isotope of each element, but is held at 0.28 W/(m K).", "By the fitted force constants, the lowest optical mode at Γ is 56 cm⁻¹, moving the atoms mostly along b, with 52% of its kinetic energy on Sr (24% on Sr3 and 20% on Sr2), 26% on Te and 20% on Se (10% on Se2); and the lowest mode of the waves that double the cell, at the zone-boundary point q = (1, 0, 0), is 36 cm⁻¹, with 47% of its kinetic energy on Sr (37% on Sr3), 30% on Te and 21% on Se (16% on Se1). Under 40 cm⁻¹ the fit can be off by tens of cm⁻¹, and can hide a weak instability. A mode can be low because its atoms are heavy, so these shares needn't show which atom is held most loosely.", "A separate calculation of its harmonic spectrum, by frozen waves, found no imaginary mode at its own wavevectors."]}, "run_times": {"this_property": ["Drawing of randomly displaced supercells: 2 s on 4 vCPUs (AMD EPYC).", "r²SCAN+rVV10 single point, 122 runs: from 8 s (36 atoms, 8 k-points) to 47 s (60 atoms, 9 k-points) on 16 vCPUs, summing to 31 min.", "r²SCAN DFPT permittivity and Born charges with their ground state (12 atoms, 36 k-points, further k-points of its own for the field's response): 50 s on 16 vCPUs (AMD EPYC).", "phono3py and FourPhonon, phonon Boltzmann transport with three-phonon scattering and randomly sampled four-phonon processes, after a fit of force constants to given forces (12 atoms, 630 three-phonon q-points): 3.5 min on 16 vCPUs (Intel Xeon).", "Together these used 9.5 vCPU-hours."]}}